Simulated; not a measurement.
{"formula": "Na2CN2", "space_group": "C2/m", "property": "electronic permittivity and Born charges", "method": {"name": "HSE06 perturbation theory, with the ions held, on the structure from r²SCAN", "program": "our DFT code", "known_error": "In our tests of HSE06 on 19 crystals without moments, the electronic permittivity was typically 2% from the measured one, and at worst 35% too low."}, "notes": ["The indices and the reflectance, at normal incidence, hold well below the gap and above the vibrations, and the polarisability is by Clausius and Mossotti's relation. A single permittivity is a mean over directions, and the single index and the reflectance follow from the mean electronic permittivity. The principal indices are listed lowest first, and the birefringence is their spread.", "Tensors have x along a and y in the plane of a and b, and a Born tensor is that of the atom at its site's listed position, with a row for each direction of the field.", "The structure's stability wasn't tested in HSE06.", "The remaining notes are on the crystal's structure and ground state.", "The gap in r²SCAN is typically 20 to 30% too narrow, by our tests."], "caution": "The crystal's structure or ground state is in some doubt; see the notes after the results.", "structure": {"cell": {"a": 5.016, "b": 4.953, "c": 5.439, "beta": 108.99}, "sites": [["Na", "4i", 0.3224, 0, 0.693], ["C", "2a", 0, 0, 0], ["N", "4i", 0.1625, 0, 0.2259]], "relaxed_in": "r²SCAN", "starting_structure": "a calculated one from the Materials Project"}, "values": {"electronic_permittivity": 2.61, "refractive_index": 1.62, "principal_refractive_indices": [1.497, 1.515, 1.817], "birefringence": 0.32, "reflectance_below_the_gap": 0.056, "electronic_polarisability_Å3_per_formula_unit": 5.33, "electronic_permittivity_tensor": [[2.39, 0, 0.3], [0, 2.24, 0], [0.3, 0, 3.2]], "born_charges_e": [{"site": "Na", "mean": 1.09, "tensor": [[1.06, 0, 0], [0, 1.04, 0], [-0.01, 0, 1.18]]}, {"site": "C", "mean": 1.05, "tensor": [[0.33, 0, 1.29], [0, -0.13, 0], [1.2, 0, 2.95]]}, {"site": "N", "mean": -1.62, "tensor": [[-1.23, 0, -0.65], [0, -0.97, 0], [-0.58, 0, -2.65]]}]}, "ground_state": {"method": "r²SCAN", "program": "our DFT code", "energy_above_hull_meV_per_atom": 0, "magnetic_order": "none"}, "notes_on_the_results": {"notes": ["The remaining notes are on the crystal's structure and ground state.", "Only estimates put some other structures of this formula higher, so one may still be lower. They rest partly on a stored DFT result in ABINIT's r²SCAN, shifted by a fit to the scale of our DFT code's r²SCAN, and partly on a structure that a learned potential relaxed, and DFT didn't."]}, "run_times": {"this_property": ["Our DFT code, HSE06 single point (5 atoms, 36 k-points): 5 s on 16 vCPUs (AMD EPYC).", "Our DFT code, HSE06 DFPT permittivity and Born charges with their ground state (5 atoms, 36 k-points, further k-points of its own for the field's response): 13 s on 16 vCPUs (AMD EPYC).", "Together these used 4.8 vCPU-minutes."]}}